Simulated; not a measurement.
{"formula": "Ba2SrO3", "space_group": "P-3m1", "property": "lattice thermal conductivity", "of": {"temperature_K": 600}, "method": {"name": "the phonons' Boltzmann equation with three-phonon, four-phonon and isotope scattering, and wave-like tunnelling between branches, on forces from r²SCAN", "program": "The DFT code, phono3py 4.13 and FourPhonon 1.3, with our own scripts for the force constants", "known_error": "In our tests near 300 K, some in PBEsol, crystals that were too anharmonic for this method or had imaginary modes came out at 0.3 to 4 times the measured value."}, "notes": ["Ba and Sr are ordered here on sites with like surroundings, over which a real sample may mix them at random. The conductivity is the ordered model's. Scattering by disorder is left out, so the disordered alloy's may be several times lower, above all where it mixes unlike masses.", "Wavevectors q are in the reciprocal axes of the conventional cell.", "The remaining notes are on the crystal's structure and ground state.", "The gap in r²SCAN is typically 20 to 30% too narrow, by our tests."], "caution": "Some of these results are doubtful; see the notes after them.", "values": {"conductivity_W_per_m_K": null}, "structure": {"cell": {"a": 3.822, "c": 9.419}, "sites": [["Ba", "2d", "1/3", "2/3", 0.3265], ["Sr", "1a", 0, 0, 0], ["O", "1b", 0, 0, 0.5], ["O", "2d", "1/3", "2/3", 0.8467]], "relaxed_in": "r²SCAN", "starting_structure": "a calculated one from the Open Quantum Materials Database"}, "ground_state": {"method": "r²SCAN", "program": "dft", "energy_above_hull_meV_per_atom": 21, "magnetic_order": "none"}, "notes_on_the_results": {"notes": ["The conductivity isn't settled, since at 600 K the calculated widths of its phonons are on average 14.7% of their frequencies, and we trust this perturbation theory only up to 8%. The fitted force constants give no imaginary phonon.", "The solution itself came to 1.57 W/(m K), as a mean over directions. That and the figures below may be far off, and count as no values. In our tests, crystals that were too anharmonic mostly came out at 0.4 to 0.9 times their measured conductivities, but CuI at 4 times. The force constants were fitted to the forces in 124 randomly displaced supercells, with Born charges found by perturbation theory with r²SCAN.", "By direction, the solution came to 1.56 W/(m K) in the plane of a and b, and 1.58 along c.", "The heat capacity is 2.05 MJ/(m³ K). In displacements as large as classical thermal motion's, the cubic forces are 24% of the harmonic ones. The strongest bonds set that figure, which says little of a loosely held atom. Over all the modes, most of which carry little heat, the phonons' widths are on average 14.7% of their frequencies. Four-phonon collisions make 22% of the scattering of those that carry the heat.", "Half of the heat is carried by phonons below 67 cm⁻¹, and nine tenths below 332, in a spectrum that reaches 427. Half is carried by free paths of over 3.2 nm, in modes that hold 2.9% of the heat capacity. Half is carried by phonons that are faster than 2.3 km/s, and half by those that live longer than 1.5 ps. These medians follow whichever modes still carry the heat, so more scattering can raise them.", "By frequency, in steps of 50 cm⁻¹ from zero, the shares of the heat are 38, 31, 11, 3, 2, 2, 6 and 7%, with 1% above 400. By branch, counted from the lowest at each wavevector, the first 6 carry 15, 19, 19, 10, 4 and 6%, and the other 12 together 27%.", "These are the 8 modes with the largest shares of the heat on this mesh of 2,023 wavevectors, each with its number of equivalent wavevectors, its frequency, speed and lifetime, and their joint share: branch 3 at q = (1/17, 0, 0), ×6, 28 cm⁻¹, 4.7 km/s, 11 ps, 4.2%; branch 1 at q = (1/17, 0, 1/7), ×6, 19 cm⁻¹, 2.4 km/s, 46 ps, 3.6%; branch 3 at q = (0, 0, 1/7), ×2, 24 cm⁻¹, 4.8 km/s, 29 ps, 3.3%; branch 2 at q = (1/17, 0, 1/7), ×6, 20 cm⁻¹, 2.5 km/s, 35 ps, 3.0%; branch 3 at q = (0, 1/17, 1/7), ×6, 37 cm⁻¹, 4.6 km/s, 8.9 ps, 2.6%; branch 1 at q = (0, 1/17, 1/7), ×6, 20 cm⁻¹, 2.6 km/s, 15 ps, 1.4%; branch 3 at q = (1/17, 0, 1/7), ×6, 38 cm⁻¹, 4.7 km/s, 4.3 ps, 1.3%; branch 1 at q = (1/17, 0, 0), ×6, 16 cm⁻¹, 2.5 km/s, 11 ps, 1.2%. The modes nearest Γ also stand for the longer waves that the mesh misses, so their shares, and those of the lowest frequencies, depend on the mesh. The four-phonon rates are sampled at random, so the lifetime and share of a mode that is scattered mostly that way can be far off.", "It would be 24% higher without four-phonon scattering, the same with one isotope of each element, and 1% lower by relaxation times, which treat every collision as resisting the flow. Tunnelling between modes gives 24% of it, or 0.38 W/(m K), which is left out of the shares of the heat above. Our own correction for the longest sound waves, which phono3py's mesh samples poorly, gives 7% of the conductivity. In grains of 100 nm, whose walls scatter every phonon, it is 1.41 W/(m K), or 90% as much. Of the heat in those grains, tunnelling aside, half is carried below 76 cm⁻¹ and nine tenths below 341, and the lowest three branches carry 47%. With the bulk crystal's tunnelling, the conductivity within such a grain is 1.43 W/(m K) along a, 1.43 along b and 1.37 along c. Tunnelling isn't calculated again for the mean values without four-phonon scattering, with one isotope of each element and in grains, but is held at 0.38 W/(m K).", "By the fitted force constants, the lowest optical mode at Γ is 57 cm⁻¹, moving the atoms mostly perpendicular to c, with 100% of its kinetic energy on Ba; and the lowest mode of the waves that double the cell, at A, is 39 cm⁻¹, moving the atoms mostly perpendicular to c, with 97% of its kinetic energy on Ba. Under 40 cm⁻¹ the fit can be off by tens of cm⁻¹, and can hide a weak instability.", "At 600 K its phonons are strongly damped. Heat then also shifts their frequencies, which is left out, and can change the value by a third or more.", "A separate calculation of its harmonic spectrum, by frozen waves, found no imaginary mode at its own wavevectors."]}, "run_times": {"this_property": ["Drawing of randomly displaced supercells: 1 s on 4 vCPUs (Intel Xeon).", "r²SCAN single point, 128 runs: from 6 s (18 atoms, 2×2×2 k-mesh) to 22 s (30 atoms, 8 k-points) on 4 vCPUs (AMD EPYC), summing to 28 min.", "r²SCAN DFPT permittivity and Born charges with their ground state (6 atoms, 144 k-points, further k-points of its own for the field's response): 22 s on 4 vCPUs (AMD EPYC).", "phono3py and FourPhonon, phonon Boltzmann transport with three-phonon scattering and randomly sampled four-phonon processes, after a fit of force constants to given forces (6 atoms, 2,023 three-phonon q-points): 2.7 min on 16 vCPUs (AMD EPYC).", "Together these used 2.6 vCPU-hours."]}}